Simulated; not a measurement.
{"what": "The least recoil energy that knocks OH off a surface, as in sputtering and in the ion step of plasma atomic layer etching", "surface": "Si₀.₅Ge₀.₅(100)-(2×1), with one H on each dimer atom, then modified (added O: 16 in the cell, or 13.1 per nm²)", "kick": "It's given to the group OH, led by its O, along the outward normal. All its atoms get the same velocity, whereas a real collision usually hits one. Of a recoil of the O alone, only 94% would be the motion of the group as a whole, so its threshold could be quite different.", "series": "Other records change the material, its ending, the modifier, its coverage, the kicked atoms or the angle.", "method": "Born–Oppenheimer molecular dynamics in plane-wave PAW DFT, with r²SCAN in VASP, a cutoff of 400 eV and no dipole correction. It has a shifted 2×2 mesh, Gaussian smearing of 0.08 eV, whose free energy it follows, and the PAW files Ge, H, O and Si.", "search": "The kicked atoms are given one common velocity, and the rest start still, at 0 K. Velocity Verlet moves them on VASP's forces, with no thermostat and a time step that keeps each move under about 0.1 Å. As bonds stretch, the electrons are solved again from spin-polarised starts, and a lower state is taken. A trial near the threshold then goes back to about where that state became the lower. The energy that it still gains is added to the outward motion of the kicked atoms and their ligands. A trial ends once the leading atom has turned back, or has come clear, with whatever it carries, by 2.5 Å more than the covalent radii's sum and at least 4 Å, or by 0.8 Å less once it's over the whole slab and pulled by under 0.2 eV/Å. One that does neither in 1.6 ps or 700 steps, or that nears the slab's next image, counts as not leaving. One that is clear counts as leaving if it has energy to spare. That is its kinetic energy along the normal, less the binding that remains and the numerical drift of the total energy, of which a hot molecule, or one with atoms that weren't kicked, is charged only its rise's share. The binding comes from the slab and the fragment calculated apart, each neutral and as it stands. Kicks are tried until one that takes it off and one that doesn't lie within 6%. That assumes that a stronger kick never does less, which can fail where the atom runs into others or can take them with it. Where that seemed likely, a weaker kick was tried too.", "limits": "This is one site and one direction, and counts only the first flight. What leaves is taken to be neutral, and the electrons stay in their lowest state that was found. Their total spin is free to change, which a real flight may be too quick for, and would then cost more. There are no vibrations, which would spread the threshold, and no spin–orbit coupling, which would lower it for a heavy open-shell atom. It isn't the ion energy at which sputtering begins, since an ion passes on only part of its energy, and that has to be turned outwards.", "check_against_measurements": "Three thresholds in r²SCAN were checked against electron-beam damage. A threshold's largest part is the energy to free an atom, which was checked by 24 elements' cohesive energies, without zero-point or spin–orbit terms. In r²SCAN those are a mean of 0.36 eV (6%) off, and the differences between elements 0.51 eV (25%), of which 94% have the right sign. The three thresholds meet the marks that were set beforehand, and those differences miss theirs, of 20%. Neither check has a surface of this sort, so it's unchecked.", "slab": "Ge₂₈H₂₄O₁₆Si₂₈, over 122 Å². The slab was cut from the bulk crystal, with 7 atomic layers and an H-capped back. The lowest 2 layers and their H are held. Of the surface before its modification: The alloy is one random arrangement, with each layer half Ge and every dimer Si–Ge, whereas Ge gathers at a real face. The modified layer is the lowest, in r²SCAN+rVV10 in our DFT code, of those that learned potentials proposed after 17,257 trial structures. A plasma leaves a layer that is less ordered, and often thicker. Its lattice is r²SCAN+rVV10's, from our DFT code. Its free atoms were relaxed in r²SCAN in VASP, to a largest force of 0.04 eV/Å.", "threshold_in_r²SCAN": {"eV": 6.91, "between_eV": [6.889, 7.268], "found": "where the spare energy vanishes, by interpolation", "the_O_leaves_just_above_it_as": "OH", "ratio_to_the_frozen_removal_energy": 1.18}, "the_kicked_atoms": {"about": "In r²SCAN, before the kick. Bonds are judged by distance, up to 1.25 times the covalent radii's sum, but none is counted between a compound's cations, and only one for an H on a non-metal. Bader's charges scatter by about 0.1 e between like atoms, and divide a bond between the host's own atoms unreliably.", "kicked_mass_Da": 17.0, "depth_of_the_O_under_the_highest_atom_Å": 0.26, "bonds_to_the_rest_Å": {"O–Si": [1.62]}, "bonds_within_the_group_Å": {"O–H": [0.96]}, "Bader_charges_e": {"the_kicked_O": -1.46, "the_whole_group": -0.8, "mean_of_the_atoms_that_hold_it": {"Si": 3.22}}, "the_slab's_gap_on_these_k_points_eV": 1.45}, "frozen_removal_energy": {"about": "The energy to take the kicked atoms far away with every atom frozen, theirs and the slab's, as single points on the r²SCAN structure. The slab and the free atoms are each neutral, and each the lowest that a few starting spins led to. The other methods start from r²SCAN's electronic states, and only rVV10 has long-range dispersion. Nothing relaxes, so it's more than a desorption energy.", "eV": {"r²SCAN": 5.85, "r²SCAN+rVV10": 5.89, "PBEsol": 6.14, "RPBE": 5.49, "HSE06": 5.81}, "the_methods": "agree that it costs energy", "spread_eV": 0.66, "spread_%_of_r²SCAN's": 11.2, "moments_in_r²SCAN_μB": {"free OH": 1, "the slab that is left": 1.0}}, "trials_in_r²SCAN": [{"kick_eV": 6.889, "outcome": "OH comes clear, but would fall back", "after_fs": 89, "steps_calculated": 68, "highest_rise_of_the_group's_centre_Å": 3.14, "kinetic_energy_along_the_normal_eV": 0.28, "binding_that_remains_eV": 0.19, "spare_eV": -0.03, "gained_by_changes_of_spin_state_eV": 0.02, "drift_of_the_total_energy_%_of_the_kick": 1.6}, {"kick_eV": 7.268, "outcome": "OH leaves", "after_fs": 69, "steps_calculated": 55, "highest_rise_of_the_group's_centre_Å": 3.13, "kinetic_energy_along_the_normal_eV": 0.78, "binding_that_remains_eV": 0.17, "spare_eV": 0.51, "gained_by_changes_of_spin_state_eV": 0.01, "drift_of_the_total_energy_%_of_the_kick": 1.3}, {"kick_eV": 8.484, "outcome": "OH leaves", "after_fs": 42, "steps_calculated": 36, "highest_rise_of_the_group's_centre_Å": 2.7, "kinetic_energy_along_the_normal_eV": 2.28, "binding_that_remains_eV": 0.14, "spare_eV": 2.06, "gained_by_changes_of_spin_state_eV": 0.02, "drift_of_the_total_energy_%_of_the_kick": 1.0}], "the_slowest_flight_that_left": {"about": "In r²SCAN, after the kick of 7.268 eV. The rise, the kinetic energy and the pull are along the normal, for the centre of mass of the kicked atoms with any ligands that hung on them, less any that have broken away. Their moment is that within the PAW spheres, which hold only part of it.", "columns": ["fs", "rise_Å", "kinetic_energy_eV", "the_cell's_potential_energy_eV", "pull_back_eV_per_Å", "moment_μB"], "rows": [[6.23, 0.53, 5.34, 1.88, 4.76, 0.0], [13.83, 1.05, 3.14, 3.84, 3.59, 0.0], [22.8, 1.52, 1.83, 5.1, 1.88, 0.47], [34.8, 2.01, 1.22, 5.67, 0.84, 0.63], [49.8, 2.52, 0.94, 5.84, 0.31, 0.67], [66.3, 3.04, 0.79, 6.15, 0.21, 0.67]], "hardest_pull_eV_per_Å": 4.79, "at_a_rise_of_Å": 0.45, "as_OH_comes_clear": {"angle_from_the_normal_deg": 19, "kinetic_energy_of_its_sideways_motion_eV": 0.09, "kinetic_energy_of_its_rotation_and_vibration_eV": 0.01, "kinetic_energy_of_the_slab_eV": 0.31, "largest_move_of_an_atom_of_the_slab_Å": 1.11}}, "tests_of_the_method": {"The frozen removal energy in r²SCAN on a Γ-centred 3×3 mesh": {"eV": 5.85, "difference_eV": 0.0, "difference_%": 0.0}}, "structure": {"about": "In Å, with atoms counted from 0.", "cell": [[11.067, 0.0, 0.0], [0.0, 11.067, 0.0], [0.0, 0.0, 27.6]], "symbols": ["Si", "Si", "Ge", "Si", "Ge", "Si", "Ge", "Ge", "Ge", "Si", "Ge", "Si", "Si", "Si", "Ge", "Ge", "H", "H", "H", "H", "H", "H", "H", "H", "H", "H", "H", "H", "H", "H", "H", "H", "Si", "Ge", "Ge", "Si", "Ge", "Si", "Si", "Ge", "Si", "Ge", "Si", "Ge", "Si", "Ge", "Ge", "Si", "Ge", "Si", "Si", "Ge", "Si", "Ge", "Ge", "Si", "Si", "Ge", "Ge", "Ge", "Si", "Si", "Si", "Ge", "Si", "H", "O", "H", "O", "O", "O", "H", "H", "O", "O", "O", "O", "O", "O", "Ge", "Si", "Si", "Ge", "Si", "Ge", "Ge", "H", "H", "O", "H", "O", "O", "H", "O", "O", "O"], "positions": [[8.3, 5.533, 2.959], [0.0, 8.3, 2.959], [8.3, 0.0, 2.959], [0.0, 2.767, 2.959], [2.767, 5.533, 2.959], [5.533, 8.3, 2.959], [2.767, 0.0, 2.959], [5.533, 2.767, 2.959], [9.683, 4.15, 4.343], [1.383, 6.917, 4.343], [9.683, 9.683, 4.343], [1.383, 1.383, 4.343], [4.15, 4.15, 4.343], [6.917, 6.917, 4.343], [4.15, 9.683, 4.343], [6.917, 1.383, 4.343], [7.483, 4.721, 2.046], [9.133, 6.326, 2.044], [0.831, 9.102, 2.049], [10.237, 7.505, 2.044], [7.467, 10.225, 2.018], [9.121, 0.841, 2.006], [10.257, 1.954, 2.036], [0.807, 3.582, 2.037], [3.584, 6.371, 2.0], [1.93, 4.685, 2.029], [6.342, 9.119, 2.042], [4.724, 7.488, 2.036], [1.928, 10.234, 2.017], [3.598, 0.842, 2.015], [6.372, 3.599, 2.017], [4.704, 1.916, 2.021], [0.06, 5.529, 5.738], [2.706, 8.32, 5.686], [11.059, 0.012, 5.729], [2.757, 2.778, 5.714], [5.542, 5.517, 5.712], [8.272, 8.295, 5.677], [5.531, 11.091, 5.768], [8.356, 2.725, 5.816], [1.512, 4.222, 7.129], [4.161, 7.015, 7.066], [1.333, 9.655, 7.071], [4.112, 1.41, 7.186], [6.921, 4.135, 7.089], [9.627, 6.892, 7.042], [6.953, 9.691, 7.13], [9.69, 1.259, 7.217], [2.809, 5.668, 8.537], [5.664, 8.201, 8.455], [2.857, 10.785, 8.404], [5.516, 2.946, 8.62], [8.281, 5.456, 8.407], [10.909, 8.389, 8.455], [8.233, 11.135, 8.662], [0.425, 3.134, 8.913], [4.179, 9.376, 9.734], [6.811, 1.525, 10.069], [9.658, 4.222, 9.899], [1.092, 6.891, 9.854], [9.612, 9.71, 9.988], [2.127, 1.453, 10.792], [5.043, 0.74, 11.45], [8.346, 2.834, 11.364], [0.738, 10.399, 12.264], [9.27, 1.938, 12.212], [5.359, 0.707, 13.036], [5.416, -0.195, 13.409], [3.701, 1.659, 11.156], [1.33, 11.921, 12.066], [0.064, 10.263, 13.733], [-0.65, 10.858, 13.977], [0.211, 5.276, 12.503], [-0.211, 1.771, 8.271], [1.91, 9.286, 12.224], [4.808, -0.781, 10.947], [1.463, 2.809, 10.171], [1.955, 0.365, 9.616], [8.412, 8.924, 10.773], [4.68, 4.93, 9.999], [7.967, 7.544, 11.505], [5.918, 7.624, 13.827], [6.647, 6.496, 9.787], [10.583, 5.821, 11.311], [2.719, 8.074, 11.106], [3.78, 5.984, 12.095], [2.793, 5.134, 12.926], [7.578, 3.763, 12.326], [9.358, 6.772, 11.865], [4.2, 9.048, 14.201], [5.077, 9.034, 13.801], [6.373, 7.364, 15.363], [6.598, 6.467, 15.625], [7.202, 7.905, 12.877], [5.084, 6.35, 13.298], [-0.401, 10.24, 11.101]], "held_atoms": [0, 1, 2, 3, 4, 5, 6, 7, 8, 9, 10, 11, 12, 13, 14, 15, 16, 17, 18, 19, 20, 21, 22, 23, 24, 25, 26, 27, 28, 29, 30, 31], "kicked_atoms": [91, 92], "direction_of_the_kick": [0, 0, 1], "moves_of_over_0.2_Å_by_the_end_of_the_trial_at_7.268_eV": {"Si 81": [0.03, -0.12, 0.21], "H 89": [0.52, -0.1, 0.98], "O 90": [0.22, -0.08, 0.6], "O 91": [-0.48, 0.35, 3.12], "H 92": [-0.54, 0.36, 3.22], "O 93": [0.13, -0.13, 0.29], "O 94": [-0.08, -0.06, 0.27]}}, "run_times": ["r²SCAN relaxation in VASP (96 atoms): 1,753 s on 32 vCPUs (AMD EPYC).", "single point in VASP (r²SCAN), 7 runs (94 to 96 atoms): 96 to 493 s each on 32 vCPUs (AMD EPYC, Intel Xeon).", "single points of a free atom or molecule in VASP, in several spin states (r²SCAN), 4 runs (2 atoms): 48 to 77 s each on 16 vCPUs (AMD EPYC).", "a leg of a r²SCAN trajectory in VASP, 5 runs (96 atoms): 2,789 to 4,707 s each on 32 vCPUs (AMD EPYC, Intel Xeon).", "single points in VASP (r²SCAN, r²SCAN+rVV10, PBEsol, RPBE), 2 runs (94 to 96 atoms): 158 to 418 s each on 32 vCPUs (Intel Xeon).", "single points of a free atom or molecule in VASP, in several spin states (r²SCAN, r²SCAN+rVV10, PBEsol, RPBE) (2 atoms): 55 s on 16 vCPUs (AMD EPYC).", "r²SCAN single point in VASP, with Bader's charges by critic2 (96 atoms): 160 s on 32 vCPUs (Intel Xeon).", "single points in VASP (r²SCAN, HSE06), 2 runs (94 to 96 atoms): 2,006 to 2,332 s each on 32 vCPUs (AMD EPYC).", "single points of a free atom or molecule in VASP, in several spin states (r²SCAN, HSE06) (2 atoms): 59 s on 16 vCPUs (AMD EPYC)."]}